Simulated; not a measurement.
{"formula": "Zr3Al2O", "space_group": "P4_132", "property": "pair of antisites", "of": {"defect": "Al and Zr on each other's sites", "charge": 0}, "method": {"name": "r²SCAN supercell, relaxed in a fixed cell", "program": "dft", "known_error": "It wasn't checked against measurement; in seven tests a larger cell changed it by up to 0.34 eV, and may change it by more where the two atoms aren't neighbours or leave their sites."}, "notes": ["Two nearby atoms of unlike elements, from among Al and Zr, were exchanged in a supercell of 48 atoms that repeats every 10.4 Å, and all atoms were relaxed in the fixed cell."], "values": {"energy_to_exchange_two_nearby_atoms_eV": 2.97}, "structure": {"cell": {"a": 7.368}, "sites": [["Zr", "12d", 0.125, 0.2055, 0.4555], ["Al", "8c", 0.0721, 0.0721, 0.0721], ["O", "4a", 0.375, 0.375, 0.375]], "relaxed_in": "r²SCAN", "starting_structure": "a calculated one from the Alexandria database"}, "ground_state": {"method": "r²SCAN", "program": "dft", "energy_above_hull_meV_per_atom": 4, "magnetic_order": "none"}, "notes_on_the_results": {"notes": ["The cheapest pair is Al–Zr (3.02 Å), whose exchange takes 2.97 eV.", "The mean distance to the atoms that were nearest to each site goes from 2.87 to 2.85 Å with Zr on Al's site and from 2.30 to 2.46 Å with Al on Zr's site.", "A learned potential (PET-OMat) gave DFT its first guesses, and found no other low minimum by pushing the atoms around this pair, leaving aside any in which it goes back. Also relaxed: Al–Zr (3.07 Å), 0.07 eV higher; Al–Zr (3.15 Å), 0.23 eV higher."]}, "run_times": {"this_property": ["The learned potential PET-OMat, relaxations of a supercell with an antisite pair (48 atoms, 3 defect positions): 18 s on 16 vCPUs (Intel Xeon).", "r²SCAN relaxation in a fixed cell, 4 runs (48 atoms, 3×3×3 k-mesh): from 2.0 min (3 steps) to 7.8 min (12 steps) on 16 vCPUs (AMD EPYC), summing to 19 min.", "r²SCAN single point, 9 runs: from 13 s (24 atoms, 432 k-points) to 11 min (48 atoms, 6×6×6 k-mesh) on 16 vCPUs, summing to 34 min.", "r²SCAN single point (24 atoms, 54 k-points): 19 s on 4 vCPUs (Intel Xeon).", "Together these used 14 vCPU-hours.", "Its runs, timed or not, include those on the perfect crystal."]}}